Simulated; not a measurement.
{"formula": "Sc3Rh5B2", "space_group": "P4/mbm", "property": "surface energy and work function", "of": {"face": "(1 1 0)", "termination": "half a plane of Sc, with ScRh2 at 1.01 Å beneath it as cut"}, "method": {"name": "r²SCAN on a slab", "program": "dft", "known_error": "In our r²SCAN tests, work functions were 0.2 eV too low on average and up to 0.7 (37 faces of 16 crystals), and five elements' mean surface energies within 21% of measurement; compounds' are untested."}, "notes": ["The surface stress is rough: in our test on one face of a metal, it went from 0.8 to 1.9 N/m with the mesh and the thickness.", "The cut leaves half of one plane on each side, and a face that ends in a whole plane can have very different values.", "The cut breaks 38.7 Sc–Rh (2.70 to 2.89 Å), 9.7 Rh–Rh (3.13 Å), 9.7 Sc–Sc (3.49 Å) and 4.8 Sc–B (2.71 Å) bonds per nm², for the two new faces together.", "The slab is bare and stoichiometric. A learned potential (PET-OMat) chose its cut and starting positions, from which r²SCAN relaxed it. A reconstruction may have been missed, and no other thickness was tried."], "structure": {"cell": {"a": 9.447, "c": 3.091}, "sites": [["Sc", "2a", 0, 0, 0], ["Sc", "4g", 0.1747, 0.6747, 0], ["Rh", "2c", 0, 0.5, 0.5], ["Rh", "8j", 0.0714, 0.2231, 0.5], ["B", "4g", 0.3772, 0.8772, 0]], "relaxed_in": "r²SCAN", "starting_structure": "a measured one from the Crystallography Open Database", "slab": {"atoms": 40, "thickness_A": 13.4, "surface_cell": {"a": 3.09, "b": 13.36, "gamma": 90.0}}}, "values": {"surface_energy_J_per_m2": 2.24, "work_function_eV": 3.51, "tensile_surface_stress_averaged_over_directions_N_per_m": 2.4, "outer_atoms_move_out_from_slab_middle_A": {"Sc": -0.06}}, "ground_state": {"method": "r²SCAN", "program": "dft", "energy_above_hull_meV_per_atom": 0, "magnetic_order": "none"}, "notes_on_the_results": {"notes": ["Another cut of this face gives 2.27 J/m², as the mean of its two sides."]}, "run_times": {"this_property": ["The learned potential PET-OMat, first guess at the structure, which DFT may not use (20 atoms): 12 s on 4 vCPUs (AMD EPYC).", "The learned potential PET-OMat, screening and relaxations of candidate slabs, 4 runs (at most 112 atoms): from 52 s (1 face) to 2.2 min (9 faces) on 16 vCPUs, summing to 5.2 min.", "r²SCAN relaxation in a fixed cell, 5 runs (cell with vacuum): from 68 s (40 atoms, 36 k-points, 5 steps) to 3.2 min (60 atoms, 24 k-points, 6 steps) on 16 vCPUs, summing to 11 min.", "r²SCAN single point, 7 runs: from 25 s (20 atoms, 756 k-points) to 3.4 min (40 atoms, 108 k-points, cell with vacuum) on 16 vCPUs, summing to 12 min.", "r²SCAN single point (20 atoms, 900 k-points): 45 s on 4 vCPUs (Intel Xeon 6975P-C).", "r²SCAN single point (40 atoms, 90 k-points, cell with vacuum): 86 s on 16 vCPUs (AMD EPYC).", "r²SCAN relaxation in a fixed cell (40 atoms, 36 k-points, cell with vacuum, 5 steps): 5 s on one H100 GPU.", "Together these used 7.8 vCPU-hours and 5 s of an H100.", "These runs were for 6 cuts of its faces together."]}}